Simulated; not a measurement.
{"material": "amorphous SiO₂/largely crystalline HfO₂ with an oxide layer of 75% Al and 25% Ho", "family": "dipole layers between amorphous silica and largely crystalline hafnia", "design": {"dopant": "Al", "codopant": "Ho", "share": 25}, "added_cations_1e14_per_cm2": {"Al": 5.44, "Ho": 1.81}, "method": "Learned potentials made this structure. NEP89 quenched the two films, and PET-MAD relaxed them, and then, with every mass set to 25 u, melted the middle of the stack at 5000 K, held it at 3200 K for 4.5 ps, cooled it to 1400 K in 9 ps and then to 100 K, and relaxed it. r²SCAN in our DFT code at 500 eV (PAW, Γ point, dipole correction) then relaxed it for up to 12 steps, towards 0.12 eV/Å. Atoms tagged 0 stayed where the potentials put them, and those tagged 2 moved as one body. The undoped stacks' and crystalline oxides' values were calculated beforehand in our DFT code, with the same PAW files. A threshold shift is the vacuum step of a blank, which is the same stack with a layer of HfO₂, less this stack's. The learned potential is poor for open 4f shells, so it melted Y in place of Ho, and only the DFT relaxation tells the two apart. There Ho is trivalent, with its 4f electrons held in the core, so their levels are left out of the gap.", "check_against_measurements": "This method missed its check: for six elements, differences between mean shifts were 0.32 V off, where 0.25 was allowed and predicting no change gives 0.44. That supports a large change's direction, and not its size. The other quantities are unchecked. Measured with Al alone, in other stacks: +40 mV for each 10¹⁴/cm² (Suarez-Segovia et al., IEEE Electron Device Letters), and +0.12 V for 0.56 nm of its oxide (Zheng et al., IEEE Transactions on Electron Devices, 2022). No measured shift was compared for Ho.", "limits": "There is no silicon channel, gate metal or fixed charge, and the layer was put at the interface by hand. The potentials have no explicit long-range electrostatics. PET-MAD's energies favour large dipoles more than r²SCAN's do, so it probably exaggerates differences between layers. The slab's free faces can set its gap. The melt's height is fixed by an assumed volume for each oxide, which the added thickness mostly repeats.", "note": "This is one small glass. Its step scatters from glass to glass by 0.6 to 1.2 V, depending on the layer, so only the mean of many is a prediction. A state's shares are as our DFT code divides it among the atoms, and another division would give other shares.", "caution": "Some of these results are doubtful; see the notes after them.", "zero_of_the_shifts": "The blank only adds HfO₂ to HfO₂, which should shift nothing, yet its vacuum step lies 0.26 ± 0.05 V from that of the stack with no layer, for an unknown cause. So the zero of these shifts is unsure by about that much, and those from the blank were mostly more negative than the measured ones.", "threshold_shift_of_all_cells_V": {"mean": 0.084, "standard_error": 0.072, "cells": 127, "mean_from_the_stack_with_no_layer": 0.348}, "r2SCAN": {"vacuum_step_hafnia_less_silica_eV": -1.446, "slab_gap_eV": 4.21, "highest_filled_state_shares": {"O": 0.95, "Si": 0.0, "Hf": 0.04, "Al": 0.01, "Ho": 0.0}, "lowest_empty_state_shares": {"O": 0.45, "Si": 0.0, "Hf": 0.55, "Al": 0.0, "Ho": 0.0}, "threshold_shift_V": -0.331, "largest_force_left_eV_per_angstrom": 0.119, "dopants": {"Al": {"effective_coordination_number": 4.59, "oxygen_bond_angstrom": 1.84, "share_of_its_oxygens_on_Si": 0.33, "share_of_its_oxygens_on_Hf": 0.71}, "Ho": {"effective_coordination_number": 4.13, "oxygen_bond_angstrom": 2.211, "share_of_its_oxygens_on_Si": 0.89, "share_of_its_oxygens_on_Hf": 0.22}}, "Si_O_Si_bridges": 42, "oxygens_on_one_Si": 12, "O_O_bonds": 0}, "structure_from_the_learned_potentials": {"cell_angstrom": [10.5, 10.5, 29.0], "elements": "O O Si O Si Si Si O O O O Si O O O O O O O Si O Si O Si O Si Si O O Si O Si O O O O O Si O O Si O Si Si O O Si O O O O Si Si O O O Si O Si O O O O O O O O Si O Si Si O O O O O Hf O O Hf Hf Hf O O Hf O O O O O Hf O O Hf Hf Hf Hf O O O O O Hf O Hf O O O Hf O O O O O O O Hf Hf Hf Hf Hf O Hf Hf O O O O O O Hf O O Hf O O O Hf O O Hf O O O O Al Al O Ho O O Al Al O Al O Al O Ho O O O O O", "tags": "10101110010010010110101010010010010000111011101000000100111001110110001011212111111121122221121212111121122121122222111111212111111121111221111111111111111111111111", "positions_angstrom": [[3.802, 1.536, 10.071], [4.858, 1.587, 7.629], [5.067, 6.994, 9.496], [4.294, 5.002, 6.707], [0.824, 4.028, 11.077], [3.566, 2.521, 11.365], [0.611, 6.994, 11.282], [9.667, 4.363, 6.111], [8.791, 8.791, 8.255], [2.052, 3.017, 11.172], [9.619, 6.216, 7.775], [8.195, 3.984, 6.732], [4.395, 6.284, 10.784], [8.882, 0.385, 5.16], [7.023, 5.058, 6.376], [10.358, 3.495, 9.87], [2.601, 3.229, 5.895], [3.62, 0.716, 15.249], [8.256, 2.52, 11.067], [2.325, 1.642, 5.996], [9.914, 6.607, 12.347], [7.65, 1.052, 6.006], [1.746, 7.92, 11.91], [9.894, 7.629, 8.511], [5.135, 8.915, 12.431], [5.708, 5.776, 6.964], [1.197, 8.036, 6.235], [5.069, 5.859, 13.293], [0.794, 8.129, 7.833], [0.125, 5.529, 6.681], [5.952, 8.26, 10.0], [8.999, 10.402, 8.26], [2.305, 1.253, 7.599], [3.938, 7.5, 15.188], [0.942, 1.291, 5.254], [7.701, 0.554, 7.558], [5.988, 5.991, 8.551], [3.509, 1.893, 8.506], [7.29, 10.17, 11.369], [7.439, 7.463, 11.936], [4.138, 5.305, 12.057], [0.524, 9.231, 5.383], [6.431, 8.728, 11.503], [2.799, 1.366, 14.04], [10.483, 3.848, 12.471], [8.339, 3.732, 8.329], [4.715, 6.038, 14.877], [3.242, 3.494, 8.516], [4.696, 9.592, 7.072], [5.389, 7.23, 6.302], [7.774, 2.646, 5.953], [4.857, 0.524, 6.371], [4.173, 8.086, 6.98], [8.38, 5.166, 10.609], [3.883, 7.493, 8.473], [3.593, 0.827, 5.387], [8.776, 3.766, 9.868], [6.164, 5.916, 15.626], [8.392, 6.156, 11.992], [1.544, 5.079, 7.341], [6.196, 0.616, 5.472], [9.581, 0.613, 12.378], [2.69, 5.312, 12.762], [10.189, 7.625, 10.085], [0.556, 6.672, 5.614], [9.2, 0.495, 9.735], [1.148, 5.562, 10.69], [10.387, 0.167, 5.74], [2.803, 8.039, 6.119], [2.924, 4.26, 7.11], [8.542, 0.694, 11.184], [10.269, 0.291, 7.35], [5.017, 2.694, 20.42], [8.463, 1.063, 21.003], [6.067, 4.459, 22.016], [5.232, 4.678, 17.894], [1.792, 6.205, 22.993], [5.02, 6.205, 20.537], [10.478, 2.914, 19.244], [1.799, 6.375, 19.193], [8.114, 4.672, 15.236], [5.805, 2.534, 17.824], [8.126, 2.704, 14.098], [8.52, 7.968, 20.994], [9.478, 0.956, 22.771], [5.184, 0.481, 17.7], [10.348, 10.338, 19.074], [6.066, 0.958, 22.023], [8.264, 2.706, 23.118], [3.122, 7.957, 22.954], [6.955, 6.211, 21.398], [8.774, 6.516, 15.083], [7.972, 9.84, 14.998], [1.793, 9.702, 22.997], [4.065, 7.975, 21.133], [6.956, 2.708, 21.398], [1.974, 2.665, 18.946], [8.262, 6.201, 23.113], [7.595, 6.19, 19.406], [10.077, 4.137, 15.315], [10.324, 8.242, 17.29], [9.22, 2.209, 17.183], [9.479, 4.457, 22.758], [2.917, 0.868, 19.377], [8.127, 1.223, 15.551], [3.118, 0.954, 22.944], [0.041, 2.699, 22.055], [7.773, 8.052, 17.463], [6.956, 9.708, 21.401], [8.489, 4.378, 20.977], [2.555, 6.18, 21.122], [8.261, 9.702, 23.124], [0.04, 6.204, 22.057], [0.04, 9.702, 22.066], [6.065, 7.958, 22.025], [0.753, 4.452, 23.831], [4.041, 4.453, 21.101], [4.031, 0.93, 21.134], [9.191, 8.332, 15.63], [8.994, 4.283, 18.966], [0.472, 2.455, 16.216], [10.265, 5.85, 18.899], [9.478, 7.957, 22.767], [9.292, 7.752, 18.951], [3.12, 4.458, 22.943], [5.333, 8.069, 17.633], [10.143, 1.022, 15.031], [2.523, 9.686, 21.128], [7.413, 2.721, 19.25], [2.813, 9.482, 17.256], [6.48, 6.297, 17.661], [4.996, 9.708, 20.601], [0.752, 0.957, 23.84], [8.797, 0.965, 18.917], [1.879, 2.619, 14.54], [1.622, 1.263, 17.369], [1.66, 3.928, 17.098], [1.792, 2.704, 22.991], [0.751, 7.951, 23.838], [7.409, 9.785, 19.439], [1.744, 9.644, 19.061], [0.688, 7.998, 19.778], [3.131, 7.975, 19.267], [2.55, 2.734, 21.098], [2.899, 4.502, 19.252], [3.453, 0.726, 17.042], [3.441, 4.536, 17.267], [8.041, 4.918, 17.277], [3.172, 8.747, 13.271], [2.817, 6.356, 17.41], [7.982, 4.959, 13.04], [8.792, 3.364, 12.671], [6.471, 9.559, 17.865], [6.706, 2.738, 16.144], [0.087, 10.442, 13.688], [7.63, 0.369, 17.354], [3.638, 7.929, 17.104], [4.537, 3.82, 11.491], [1.549, 4.774, 14.459], [1.856, 0.16, 13.412], [3.791, 2.623, 17.508], [3.752, 1.737, 12.768], [0.074, 8.831, 14.311], [3.69, 4.882, 15.441]]}, "structure_after_r2SCAN": {"cell_angstrom": [10.5, 10.5, 29.0], "elements": "O O Si O Si Si Si O O O O Si O O O O O O O Si O Si O Si O Si Si O O Si O Si O O O O O Si O O Si O Si Si O O Si O O O O Si Si O O O Si O Si O O O O O O O O Si O Si Si O O O O O Hf O O Hf Hf Hf O O Hf O O O O O Hf O O Hf Hf Hf Hf O O O O O Hf O Hf O O O Hf O O O O O O O Hf Hf Hf Hf Hf O Hf Hf O O O O O O Hf O O Hf O O O Hf O O Hf O O O O Al Al O Ho O O Al Al O Al O Al O Ho O O O O O", "tags": "10101110010010010110101010010010010000111011101000000100111001110110001011212111111121122221121212111121122121122222111111212111111121111221111111111111111111111111", "positions_angstrom": [[3.803, 1.471, 10.044], [4.858, 1.587, 7.629], [5.04, 6.955, 9.496], [4.294, 5.002, 6.707], [0.806, 3.946, 11.031], [3.522, 2.428, 11.339], [0.595, 6.901, 11.258], [9.667, 4.363, 6.111], [8.791, 8.791, 8.255], [2.011, 2.908, 11.1], [9.619, 6.216, 7.775], [8.195, 3.984, 6.732], [4.323, 6.192, 10.725], [8.882, 0.385, 5.16], [7.023, 5.058, 6.376], [10.332, 3.402, 9.84], [2.601, 3.229, 5.895], [3.546, 0.584, 15.173], [8.219, 2.465, 11.027], [2.325, 1.642, 5.996], [9.904, 6.493, 12.318], [7.65, 1.052, 6.006], [1.756, 7.787, 11.9], [9.894, 7.629, 8.511], [5.138, 8.838, 12.458], [5.708, 5.776, 6.964], [1.197, 8.036, 6.235], [4.959, 5.792, 13.215], [0.794, 8.129, 7.833], [0.125, 5.529, 6.681], [5.924, 8.198, 10.03], [8.999, 10.402, 8.26], [2.305, 1.253, 7.599], [3.802, 7.362, 15.11], [0.942, 1.291, 5.254], [7.701, 0.554, 7.558], [5.988, 5.991, 8.551], [3.509, 1.893, 8.506], [7.274, 10.104, 11.34], [7.435, 7.39, 11.936], [4.046, 5.207, 11.988], [0.524, 9.231, 5.383], [6.426, 8.658, 11.52], [2.703, 1.212, 13.973], [10.463, 3.759, 12.425], [8.339, 3.732, 8.329], [4.579, 5.911, 14.79], [3.242, 3.494, 8.516], [4.696, 9.592, 7.072], [5.389, 7.23, 6.302], [7.774, 2.646, 5.953], [4.857, 0.524, 6.371], [4.173, 8.086, 6.98], [8.378, 5.127, 10.569], [3.883, 7.493, 8.473], [3.593, 0.827, 5.387], [8.761, 3.716, 9.858], [6.014, 5.777, 15.546], [8.374, 6.072, 11.968], [1.544, 5.079, 7.341], [6.196, 0.616, 5.472], [9.558, 0.56, 12.342], [2.595, 5.152, 12.681], [10.196, 7.606, 10.085], [0.556, 6.672, 5.614], [9.207, 0.469, 9.733], [1.102, 5.479, 10.616], [10.387, 0.167, 5.74], [2.803, 8.039, 6.119], [2.924, 4.26, 7.11], [8.51, 0.645, 11.16], [10.269, 0.291, 7.35], [4.871, 2.531, 20.261], [8.322, 0.897, 20.849], [5.919, 4.294, 21.859], [5.083, 4.514, 17.774], [1.644, 6.041, 22.836], [4.879, 6.045, 20.364], [10.345, 2.732, 19.086], [1.644, 6.198, 19.045], [7.998, 4.524, 15.134], [5.65, 2.389, 17.699], [8.028, 2.574, 13.996], [8.368, 7.821, 20.836], [9.329, 0.792, 22.613], [5.053, 0.329, 17.587], [10.165, 10.128, 18.895], [5.917, 0.794, 21.866], [8.115, 2.542, 22.96], [2.974, 7.792, 22.797], [6.807, 6.047, 21.24], [8.582, 6.388, 14.963], [7.779, 9.682, 14.823], [1.644, 9.538, 22.839], [3.912, 7.813, 20.976], [6.807, 2.543, 21.241], [1.841, 2.499, 18.808], [8.113, 6.036, 22.956], [7.464, 6.018, 19.276], [9.956, 4.01, 15.187], [10.196, 8.014, 17.138], [9.031, 2.095, 17.057], [9.331, 4.292, 22.6], [2.789, 0.694, 19.211], [7.948, 1.047, 15.391], [2.97, 0.79, 22.786], [-0.108, 2.534, 21.897], [7.624, 7.903, 17.349], [6.807, 9.544, 21.244], [8.348, 4.201, 20.821], [2.414, 6.018, 20.969], [8.113, 9.538, 22.966], [-0.108, 6.04, 21.9], [-0.109, 9.538, 21.909], [5.916, 7.794, 21.867], [0.604, 4.287, 23.673], [3.899, 4.293, 20.95], [3.888, 0.763, 20.985], [9.014, 8.188, 15.502], [8.858, 4.095, 18.808], [0.292, 2.305, 16.116], [10.131, 5.661, 18.77], [9.329, 7.792, 22.609], [9.174, 7.569, 18.795], [2.972, 4.294, 22.785], [5.189, 7.923, 17.525], [9.992, 0.832, 14.976], [2.373, 9.521, 20.971], [7.262, 2.556, 19.11], [2.66, 9.334, 17.116], [6.322, 6.145, 17.562], [4.844, 9.54, 20.456], [0.604, 0.792, 23.682], [8.642, 0.796, 18.759], [1.735, 2.435, 14.449], [1.472, 1.109, 17.236], [1.529, 3.779, 16.939], [1.643, 2.539, 22.834], [0.603, 7.787, 23.681], [7.227, 9.662, 19.296], [1.58, 9.483, 18.911], [0.55, 7.827, 19.64], [2.98, 7.819, 19.094], [2.412, 2.563, 20.946], [2.757, 4.34, 19.104], [3.314, 0.572, 16.954], [3.3, 4.376, 17.14], [7.888, 4.774, 17.156], [3.173, 8.624, 13.236], [2.686, 6.184, 17.279], [7.936, 4.84, 12.962], [8.781, 3.259, 12.633], [6.325, 9.404, 17.721], [6.526, 2.561, 16.014], [0.01, 10.291, 13.63], [7.518, 0.174, 17.193], [3.485, 7.777, 17.034], [4.492, 3.723, 11.462], [1.461, 4.578, 14.376], [1.786, -0.023, 13.373], [3.636, 2.467, 17.39], [3.665, 1.613, 12.722], [-0.097, 8.678, 14.201], [3.573, 4.724, 15.321]]}, "notes_on_the_results": {"known_limit": "Where our DFT code holds a lanthanide's 4f shell in the core, it uses pslibrary's PAW files with an added f projector. That projector was set by agreement with VASP, so a repeat in VASP isn't wholly independent. "}, "run_times": ["melt and quench of 2 cells with the learned potential PET-MAD, 64 runs (164 atoms): 3,241 to 6,886 s each on 4 vCPUs (AMD EPYC, Intel Xeon).", "r²SCAN relaxation in our DFT code, 128 runs (164 atoms): 120 to 968 s each on 16 vCPUs (AMD EPYC, Intel Xeon).", "HSE06 single point in our DFT code, 4 runs (164 atoms): 566 to 756 s each on 16 vCPUs (AMD EPYC, Intel Xeon)."]}